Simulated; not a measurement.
{"step": "W(Cp)* + O* → W* + cyclo[CH(O)CHCHCHCH]*", "abbreviations": {"Cp": "cyclopentadienyl, C5H5"}, "face": "W(110)", "about": "Part of a network of reactions for the thermal atomic layer deposition of W on itself. The slab was cut from the crystal at rev-vdW-DF2's lattice (a = 3.172 Å), and is 6.7 Å thick, with its lowest 50% of atoms held. In rev-vdW-DF2's tests of this slab with Cl, CO and an adatom, a finer k-mesh than the energies' moved an energy of adsorption by up to 0.04 eV (2.1%), a wider cell (where the site was the same) by 0.010 eV (0.5%), and more held layers by 0.02 eV (0.8%), where the percentages are of those energies' mean size.", "method": "Plane-wave PAW DFT in our DFT code. rev-vdW-DF2 made the structures and vibrations, from starts that learned potentials proposed, and r²SCAN+rVV10, optB88-vdW and RPBE are single points on those structures. optB88-vdW is close kin to rev-vdW-DF2, so their agreement shows little, and RPBE has no dispersion, so it binds large fragments too weakly. A star marks what is adsorbed. Each fragment is alone in its cell on a clean face, where a film that grows is crowded and rough. Energies are electronic, with no zero-point energy unless they say so. The slab is W64, with its lowest 32 atoms held, in a cell of 1.14 nm² by 25 Å, with a dipole correction. Its k-mesh is 3×3 for structures and 3×3 for energies, which are extrapolated from a Gaussian smearing of 0.2 eV. Each energy had a search for lower electronic states. rev-vdW-DF2's also tested for a magnet, and the other methods have spin only where it found one. Wavenumbers are with the slab held still, so by the reduced mass the stretch of a bond to one of its atoms is too low, by up to about half where that atom is much the lighter. Reactants and products are each at their lowest found, and apart, from runs that aren't among those timed here. Atoms count as bonded within 1.22 times the sum of their covalent radii plus 0.1 Å, and hollows of different stacking aren't told apart.", "search": "The learned potential PET-MAD began 64 scans, and refined the lowest. Another learned potential climbed from 32 copies of the lowest tops. DFT tried 1 of the lowest paths, and a lower one may exist. Moves between sites and conformers are taken to be faster than the step. One calculator jumped between all these structures, which is the likely cause of any warning on its trajectory's energy.", "known_errors": ["Against 15 barriers of small molecules on Ru, Rh, Ir and NiAl, derived from measurements (three are those of functionals that match molecular beams, one of them RPBE), the mean absolute error was 0.41 eV (46% of the mean size) in rev-vdW-DF2, 0.50 (55%) in r²SCAN+rVV10, 0.35 (39%) in optB88-vdW and 0.16 (18%) in RPBE. On average rev-vdW-DF2 put the 7 from the gas 0.56 eV (77%) too low, the 5 splittings on the surface 0.29 eV (31%) too low and the 3 recombinations 0.28 eV (22%) too high. In rev-vdW-DF2, 29 differences between them of over 0.2 eV (0.87 on average) were 58% off, and 86% had the right sign. So rev-vdW-DF2 missed our pass mark (0.2 eV and 25%, with differences under 50% off and 85% right in sign). RPBE met it. Trends between faces are barely tested. No measured case had a halogen, a precursor or a large ligand, or was on Mo or a silicide.", "In all 26 whole reactions that were checked against tabulated enthalpies (of metal halides, carbonyls and RuO₄), all four methods put the way from the gaseous precursor to the film too far uphill, by a mean 1.6 to 1.9 eV a molecule (47% to 57% of the mean size). Their spread doesn't show this error, and how it's shared among the steps is unknown.", "A random 162 steps were searched again on PET-MAD alone, about three times as hard and from another seed. In rev-vdW-DF2 its top was over 0.1 eV lower (about 14% of a typical barrier) in 24, and that much higher in 11. Only 10 of the lower ones were converged saddles that lead to the products, and those were at most 0.5 eV lower.", "As a test of the program alone, VASP made r²SCAN+rVV10 single points on the same structures for 1099 steps of smaller fragments without spin. Its barriers differed from our DFT code's by a mean 0.004 eV (0.6% of their mean size), and by at most 0.03."], "outcome": "The top is a saddle that was converged on DFT's forces, with a negative curvature along its mode. DFT relaxations from its two sides gave the structures before and after it. Those could stop at 0.05 eV/Å, so either may be a shelf and no true minimum. It's the highest point of a path of several stages, not all of which DFT followed.", "top_above_the_reactants_eV": {"rev-vdW-DF2": 2.21, "r²SCAN+rVV10": 2.42, "optB88-vdW": 2.35, "RPBE": 3.0, "range": "0.79 eV, 32% of their mean size (0.21 eV without RPBE)"}, "reaction_energy_eV": {"rev-vdW-DF2": 1.45, "r²SCAN+rVV10": 1.55, "optB88-vdW": 1.61, "RPBE": 2.09, "range": "0.64 eV, 38% of their mean size (0.16 eV without RPBE)", "signs": "agree"}, "rates": {"about": "By transition-state theory, at kT/h over the highest in free energy of the top and the two sides, with no tunnelling, diffusion or count of equivalent paths. Where two fragments meet, a constant is per site, and is to be multiplied by both coverages. The adsorbate's atoms vibrate harmonically on a rigid slab, with imaginary modes and those under 50 cm⁻¹ raised to that, which understates the entropy of what is loosely bound.", "°C": [200, 300, 400], "forward": {"rev-vdW-DF2_zero_point_change_to_the_top_eV": -0.07, "rev-vdW-DF2_prefactor_over_the_top_at_300_°C_per_s": "1.3e+11", "log10_rate_constant_per_s": {"rev-vdW-DF2": [-11.7, -7.8, -5.0], "r²SCAN+rVV10": [-13.9, -9.6, -6.5], "optB88-vdW": [-13.2, -9.0, -6.0], "RPBE": [-20.1, -14.6, -10.8], "range": [8.4, 6.8, 5.8], "range_without_RPBE": [2.2, 1.8, 1.5]}}, "backward": {"rev-vdW-DF2_zero_point_change_to_the_top_eV": -0.02, "rev-vdW-DF2_prefactor_over_the_top_at_300_°C_per_s": "4.9e+12", "log10_rate_constant_per_s": {"rev-vdW-DF2": [4.7, 6.1, 7.1], "r²SCAN+rVV10": [3.6, 5.2, 6.4], "optB88-vdW": [5.0, 6.4, 7.3], "RPBE": [3.3, 4.9, 6.1], "range": [1.7, 1.5, 1.2], "range_without_RPBE": [1.4, 1.2, 0.9]}}}, "in_rev-vdW-DF2": {"apart": {"W(Cp)*": "W to 4 W", "O*": "O to 3 W", "W*": "W to 4 W", "cyclo[CH(O)CHCHCHCH]*": "O to 2 W; C to 2 W; C to 1 W (×2); C to 3 W"}, "along_the_path": {"before": {"eV_against_the_top_on_the_structures_mesh": -0.71, "parting_W1–C4_Å": 2.36, "forming_C10–O12_Å": 1.46, "bonded": "W to 4 W; C to 2 W; C to 1 W (×2); C to 3 W; O to 2 W"}, "top": {"eV_against_the_top_on_the_structures_mesh": 0.0, "parting_W1–C4_Å": 3.37, "forming_C10–O12_Å": 1.49, "bonded": "W to 4 W; C to 2 W (×2); C to 1 W (×3); O to 3 W"}, "after": {"eV_against_the_top_on_the_structures_mesh": -0.07, "parting_W1–C4_Å": 3.63, "forming_C10–O12_Å": 1.5, "bonded": "W to 4 W; C to 2 W (×3); C to 1 W; O to 3 W"}}, "at_the_top": {"bonds_to_the_slab_Å": {"W1–W(s)": [2.46, 2.46, 2.67, 2.93], "C2–W(s)": [2.42, 2.49], "C4–W(s)": [2.32], "C6–W(s)": [2.19], "C8–W(s)": [2.39, 2.45], "C10–W(s)": [2.68], "O12–W(s)": [2.12, 2.23, 2.28]}, "own_bonds_Å": {"C2–C4": 1.48, "C4–C6": 1.48, "C6–C8": 1.48, "C2–C10": 1.54, "C8–C10": 1.52, "C10–O12": 1.49}, "bader_charge_e": -1.85, "bader_charges_e": {"W1": -0.2, "C2": -0.31, "C4": -0.21, "C6": -0.23, "C8": -0.33, "C10": 0.39, "O12": -1.12}, "work_function_eV": {"clean": 5.02, "with_it": 3.91}, "d_band_centre_of_the_bonded_atoms_when_clean_eV": 0.0, "largest_move_of_a_slab_atom_Å": 0.22, "wavenumbers_cm-1": "117i 50 116 141 187 204 265 320 363 401 434 511 544 665 675 716 757 785 851 887 911 928 953 1000 1031 1156 1198 1207 1219 1266 1275 2905 2975 2997 3039 3089", "structure_Å": "W1 0.00 0.00 1.84; C2 3.61 -1.49 2.13; H3 3.65 -0.55 2.68; C4 2.40 -2.32 2.30; H5 1.59 -2.00 2.97; C6 2.75 -3.76 2.33; H7 2.22 -4.46 2.97; C8 4.22 -3.84 2.12; H9 4.73 -4.69 2.59; C10 4.79 -2.46 2.40; H11 5.22 -2.32 3.40; O12 5.90 -2.28 1.42; W(s) -1.66 1.18 0.11; W(s) -0.79 -1.44 0.00; W(s) 1.10 1.22 0.01; W(s) 2.03 -1.36 0.22; W(s) 4.70 -1.31 -0.03; W(s) 2.88 -4.00 0.15; W(s) 5.60 -4.06 0.11; W(s) 7.47 -1.38 0.04"}}, "run_times": ["a search for a fragment's poses with the learned potential PET-MAD (75 atoms): 507 s on 16 vCPUs (Intel Xeon).", "a search for a step's saddles with the learned potential PET-MAD (76 atoms): 1,925 s on 16 vCPUs (Intel Xeon).", "rev-vdW-DF2 search for a saddle and its ends in our DFT code, with the learned potential PET-MAD choosing the steps, 2 runs (76 atoms): 434 to 961 s each on 16 vCPUs (AMD EPYC, Intel Xeon).", "rev-vdW-DF2 relaxation of a slab in our DFT code (64 atoms): 78 s on 16 vCPUs (Intel Xeon).", "rev-vdW-DF2 single point on a slab in our DFT code, with a search for lower electronic states, 3 runs (64 to 76 atoms): 122 to 323 s each on 16 vCPUs (AMD EPYC, Intel Xeon).", "r²SCAN+rVV10 single point on a slab in our DFT code, with a search for lower electronic states, 2 runs (64 to 76 atoms): 151 to 156 s each on 16 vCPUs (AMD EPYC).", "optB88-vdW single point on a slab in our DFT code, with a search for lower electronic states, 2 runs (64 to 76 atoms): 45 to 92 s each on 16 vCPUs (AMD EPYC, Intel Xeon).", "RPBE single point on a slab in our DFT code, with a search for lower electronic states, 2 runs (64 to 76 atoms): 29 to 69 s each on 16 vCPUs (AMD EPYC, Intel Xeon).", "searches for saddles and their ends with a learned potential, and not DFT (76 atoms): 18 s on one shared H100.", "rev-vdW-DF2 force constants of an adsorbate by finite differences in our DFT code, 2 runs (76 atoms): 1,059 to 1,123 s each on 16 vCPUs (AMD EPYC, Intel Xeon)."]}